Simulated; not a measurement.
{"formula": "SrCa3Ge2", "space_group": "Pmc2_1", "property": "refractive index and optical absorption", "method": {"name": "r²SCAN by independent particles, moved to HSE06's gap, without excitons, local fields, phonons or spin–orbit coupling", "program": "dft", "known_error": "In our tests on 54 crystals with direct gaps over 1.2 eV, it missed the refractive index measured below the gap by 3% on average, while Abbe numbers were about a quarter too high, and absorption near the edge was often only half the measured."}, "values": {"refractive_index_at_long_wavelengths": 3.56, "electronic_permittivity": 12.7, "refractive_index_at_589_nm": 4.77, "refractive_index_at_589_nm_by_polarisation": {"along a": 4.32, "along b": 5.21, "along c": 4.75}, "birefringence_at_long_wavelengths": 0.073, "birefringence_at_589_nm": 0.886, "abbe_number": null, "onset_of_direct_absorption_at_1_per_μm_eV": 0.97, "onset_above_band_gap_eV": 0.16, "onset_of_direct_absorption_at_10_per_μm_eV": 1.69, "direct_absorption_at_589_nm_per_μm": 50, "efficiency_of_an_ideal_solar_cell_0.5_μm_thick_by_direct_absorption_percent": 23.8}, "structure": {"cell": {"a": 4.894, "b": 9.051, "c": 7.909}, "sites": [["Sr", "2a", 0, 0.071, 0], ["Ca", "2a", 0, 0.33, 0.3693], ["Ca", "2b", 0.5, 0.1798, 0.6684], ["Ca", "2b", 0.5, 0.4262, 0.0429], ["Ge", "2a", 0, 0.3563, 0.7557], ["Ge", "2b", 0.5, 0.1489, 0.2795]], "relaxed_in": "r²SCAN", "starting_structure": "a calculated one from the Alexandria database"}, "ground_state": {"method": "r²SCAN", "program": "dft", "energy_above_hull_meV_per_atom": 6, "magnetic_order": "none"}, "notes_on_the_results": {"notes": ["Every transition is moved up by 0.12 eV, which makes the least direct gap 0.82 eV, as in HSE06. That is also its band gap.", "The transition across r²SCAN's least direct gap, at Γ, is weak: its Kane energy 2|p|²/m is 0.07 eV, as a mean over polarisations (0.00 along a, 0.00 along b and 0.21 along c). The first transition at that point whose mean Kane energy is 1 eV or more lies 0.13 eV higher.", "Some polarisation reaches 1 per μm at 0.94 eV, and at 1.56 eV all of them do, a spread of 0.62 eV. By axis, it is first reached at 0.94 eV along a, 1.56 eV along b and 1.36 eV along c.", "Up to 8 eV, the mean ε₂, smoothed by 0.1 eV, has a peak of 23 at 2.2 eV.", "Light of 589 nm lies above the direct gap, so the index there is the real part of a complex one, which we haven't tested and which can change fast with the wavelength. The mean index doesn't rise from 656 nm to 486, where it is 5.29 and 3.46, so it has no Abbe number.", "Sunlight (AM1.5G) offers 53.5 mA/cm² above the band gap of 0.82 eV, of which a film 500 nm thick on a mirror, with no reflection at its front, absorbs 48.7. With only the radiative loss of a perfect absorber with that gap, a film's efficiency would be 23.8%.", "The onsets share the error of HSE06's gap. In our tests on 27 semiconductors to which it gave under 1 eV, HSE06 missed the measured gap by 0.2 eV on average.", "The remaining notes are on the crystal's structure and ground state.", "At its size, the gap in r²SCAN is typically 20 to 40% too narrow, by our tests, and can be under half the real one."]}, "run_times": {"this_property": ["HSE06 single point with band energies (12 atoms, 54 k-points, bands at 7 k-points): 51 s on 16 vCPUs (AMD EPYC).", "r²SCAN single point with independent-particle optics, 2 runs (12 atoms, 90 k-points): 50 s (1 k-point for the optics, 60 empty bands) and 15 min (102 empty bands, k·p interpolation between the k-points) on 4 vCPUs (AMD EPYC).", "Together these used 77 vCPU-minutes."]}}